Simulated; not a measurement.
{"formula": "Cd2TeSe", "space_group": "P-4m2", "property": "phonon spectrum", "method": {"name": "harmonic phonons by finite displacements in r²SCAN+rVV10", "program": "The DFT code for the forces and phonopy 4.13 for the interpolation, with our own scripts for the force constants and sums", "known_error": "In our tests of r²SCAN on insulators without moments, the highest optical frequency at Γ, without any longitudinal shift, was typically 1.3% from the measured one (91 crystals) and the entropy at 298 K 1.2% (62), with nine in ten within about 6 and 4%, but one soft polar mode was 30% too low."}, "notes": ["The force constants are from frozen waves at 7 distinct wavevectors, on a superlattice that is at least 12 Å across.", "The LO–TO splitting is from Born charges and ε∞ found by perturbation theory with r²SCAN.", "The optical frequencies at Γ are without the shift of the longitudinal modes.", "The sums over the modes are given whether or not the crystal survives to each temperature, and leave out anharmonicity and thermal expansion.", "An instability between the calculated wavevectors could be missed, as could a weak one to a uniform strain.", "The Debye temperature is that of a Debye spectrum with the same mean frequency, and can lie far from the usual one, which rests on the sound waves.", "The dispersion's lines are in the reciprocal axes of the conventional cell, and run from Γ up to the wave that doubles the primitive cell. A point with * is interpolated, which is least sure for the lowest branches, and can make a real mode imaginary. At ζ = 0 the longitudinal modes have their shift for that direction.", "The values leave out spin–orbit coupling.", "The remaining notes are on the crystal's structure and ground state.", "Without spin–orbit coupling, a narrow gap in r²SCAN+rVV10 of a compound of Sb, Te, Hg or Tl can be too wide as well as too narrow.", "With spin–orbit coupling a gap in r²SCAN+rVV10 is usually too narrow, so it needn't be nearer the real one than the gap without."], "values": {"has_imaginary_modes": false, "highest_frequency_cm-1": 191, "optical_frequencies_at_gamma_cm-1": [35, 35, 134, 143, 148, 148, 161, 170, 170], "highest_longitudinal_frequency_at_gamma_cm-1": 191, "frequencies_at_zone_boundary_cm-1": {"R": [28, 28, 29, 30, 112, 118, 149, 150, 154, 168, 169, 173], "Z": [30, 30, 38, 38, 76, 86, 149, 149, 166, 169, 169, 185], "X": [32, 36, 47, 53, 100, 102, 149, 152, 155, 168, 174, 182], "M": [34, 35, 36, 36, 135, 136, 147, 147, 155, 171, 171, 174], "A": [45, 45, 53, 53, 124, 125, 140, 140, 156, 176, 177, 177]}, "dispersion_cm-1": {"(ζ, 0, 0)": {"ζ = 0": [0, 0, 0, 35, 35, 134, 143, 148, 159, 161, 170, 191], "ζ = 1/8*": [13, 19, 31, 37, 41, 132, 142, 149, 157, 165, 170, 191], "ζ = 1/4*": [23, 35, 38, 48, 58, 126, 143, 149, 157, 169, 170, 189], "ζ = 3/8*": [29, 38, 45, 51, 81, 116, 147, 149, 157, 169, 172, 185], "ζ = 1/2": [32, 36, 47, 53, 100, 102, 149, 152, 155, 168, 174, 182]}, "(ζ, ζ, 0)": {"ζ = 0": [0, 0, 0, 35, 35, 134, 143, 148, 159, 161, 170, 191], "ζ = 1/8*": [20, 25, 39, 40, 45, 130, 141, 150, 159, 160, 175, 189], "ζ = 1/4*": [32, 36, 42, 53, 80, 126, 139, 154, 158, 163, 180, 183], "ζ = 3/8*": [34, 37, 40, 44, 114, 131, 143, 155, 156, 167, 175, 178], "ζ = 1/2": [34, 35, 36, 36, 135, 136, 147, 147, 155, 171, 171, 174]}, "(0, 0, ζ)": {"ζ = 0": [0, 0, 0, 35, 35, 134, 148, 148, 149, 170, 170, 187], "ζ = 1/8*": [10, 10, 21, 36, 36, 127, 148, 148, 154, 170, 170, 186], "ζ = 1/4*": [20, 20, 38, 38, 42, 114, 149, 149, 160, 169, 169, 186], "ζ = 3/8*": [27, 27, 38, 38, 62, 99, 149, 149, 165, 169, 169, 185], "ζ = 1/2": [30, 30, 38, 38, 76, 86, 149, 149, 166, 169, 169, 185]}}, "density_of_states": {"bin_width_cm-1": 10, "percent_of_modes": [0, 1, 4, 15, 11, 3, 1, 1, 1, 2, 3, 5, 3, 0, 10, 15, 8, 13, 4, 0]}, "mean_frequency_cm-1": 112, "mean_frequency_by_element_cm-1": {"Cd": 97, "Te": 111, "Se": 142}, "debye_temperature_of_the_mean_frequency_K": 214, "widest_gap_cm-1": 0, "zero_point_energy_meV_per_atom": 20.8, "vibrational_free_energy_meV_per_atom": {"50 K": 19, "100 K": 11, "200 K": -19, "298 K": -61, "600 K": -233, "1000 K": -521}, "vibrational_entropy_J_per_K_mol_atoms": {"50 K": 9.7, "100 K": 20.9, "200 K": 36.0, "298 K": 45.5, "600 K": 62.6, "1000 K": 75.3}, "isochoric_heat_capacity_J_per_K_mol_atoms": {"50 K": 12.2, "100 K": 19.6, "200 K": 23.4, "298 K": 24.2, "600 K": 24.8, "1000 K": 24.9}, "isochoric_specific_heat_at_298_K_J_per_g_K": 0.224, "mean_on_site_force_constant_N_per_m": {"Cd": 81, "Te": 113, "Se": 108}, "rms_displacement_along_one_axis_at_298_K_Å": {"Cd": 0.153, "Te": 0.133, "Se": 0.131}, "rms_displacement_along_one_axis_at_0_K_Å": {"Cd": 0.049, "Te": 0.043, "Se": 0.047}, "rms_displacement_by_axis_at_298_K_Å": {"Cd": {"c": 0.154, "perpendicular to c": 0.153}, "Te": {"c": 0.13, "perpendicular to c": 0.134}, "Se": {"c": 0.136, "perpendicular to c": 0.129}}}, "measured": ["Measured on CdSe0.5Te0.5 (alloy, wurtzite, P63mc): zone-centre LO phonon 194 cm⁻¹ (single crystal, 300 K, CdSe-like mode, average of A1 and E1, far-infrared reflectivity).", "Measured on CdSe0.5Te0.5 (alloy, wurtzite, P63mc): zone-centre LO phonon 157 cm⁻¹ (single crystal, 300 K, CdTe-like mode, average of A1 and E1, far-infrared reflectivity)."], "structure": {"cell": {"a": 4.47, "c": 6.284}, "sites": [["Cd", "2g", 0, 0.5, 0.2679], ["Te", "1a", 0, 0, 0], ["Se", "1c", 0.5, 0.5, 0.5]], "relaxed_in": "r²SCAN+rVV10", "starting_structure": "a calculated one from the Materials Project"}, "ground_state": {"method": "r²SCAN+rVV10", "program": "dft", "energy_above_hull_meV_per_atom": 15, "magnetic_order": "none"}, "notes_on_the_results": {"notes": ["The zone's boundary is listed only where a wave doubles the cell. The softest mode there has 51% of its kinetic energy on Cd and 49% on Te, and moves the atoms mostly perpendicular to c.", "The spectrum has no gap wider than 6 cm⁻¹."]}, "run_times": {"this_property": ["r²SCAN+rVV10 single point (4 atoms, 512 k-points): 17 s on 4 vCPUs (AMD EPYC).", "r²SCAN+rVV10 single point, 27 runs: from 10 s (4 atoms, 512 k-points) to 98 s (16 atoms, 128 k-points) on 16 vCPUs, summing to 14 min.", "r²SCAN DFPT permittivity and Born charges with their ground state (4 atoms, 245 k-points, 1,296-point k-mesh for the density and further k-points of its own for the field's response): 49 s on 4 vCPUs (Intel Xeon 6975P-C).", "phonopy, phonon spectrum and thermal properties from given force constants (4 atoms): 2 s on 4 vCPUs (Intel Xeon).", "phonopy, phonon density of states from given force constants (4 atoms): 2 s on 4 vCPUs (AMD EPYC).", "phonopy, phonon dispersion from given force constants (4 atoms): 2 s on 4 vCPUs (AMD EPYC).", "Together these used 3.9 vCPU-hours."]}}